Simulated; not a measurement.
{"material": "amorphous Lu₀.₈Hf₀.₂O₁.₆ on GaN", "family": "amorphous insulators on GaN and silicon carbide", "design": {"channel": "GaN", "host": "Lu", "guest": "Hf", "share": 0.2, "nitrogen": 0}, "what": "one periodic stack of amorphous Lu₀.₈Hf₀.₂O₁.₆ and GaN(0001), with two interfaces", "formula": "Ga120Hf8Lu32H18N120O73", "method": "Quenched from the melt with the learned potential PET-MAD, and partly relaxed in r²SCAN with the channel's inner planes held. The barriers use this stack's line-up, HSE06 edges for the channel, and dielectric-dependent PBE0 edges for the vibrating glass. The channel is two mirrored halves, whose backs are capped with hydrogen and face each other across a gap.", "check_against_measurements": {"summary": "Barriers for holes were compared with 18 photoemission values from three groups, mostly of simple oxides on GaN. A change of insulator within one group's values was 0.63 eV off, against 1.03 eV for predicting no change, but among the metal oxides alone it was hardly better than predicting no change. Barriers for electrons failed the same check (1.6 eV off, no better than no change), and oxynitrides, the interface's own dipole and the other properties are unchecked.", "properties": {"barrier for holes": {"bar": "missed, with an error in a change of 0.63 eV, where 0.5 was allowed and predicting no change gives 1.03", "least_change_taken_as_resolved": "0.65 eV"}}, "failed": {"barrier for electrons": "an error in a change of 1.63 eV, against a bar of 0.50 and 1.60 for predicting no change"}}, "caveats": ["The hybrid's gaps of these glasses can miss those of real films by about 2 eV either way. Silica's is 9.9 eV against a measured 8.9 (Afanas'ev and Stesmans, 2000), and MgO's barriers on GaN are 2.3 eV for holes and 0.1 for electrons, against a measured 1.2 and 2.8 (Supardan and colleagues, 2019)."], "caution": "Some of these results are doubtful; see the notes after them.", "quench_ps": 14.1, "barriers_ev": {"electrons": 0.869, "holes": 1.791}, "r2scan_gap_at_one_k_point_ev": 2.397, "largest_force_left_ev_angstrom": 0.036, "structure_from_learned_potential": {"lattice_angstrom": [[9.567, 5.524, 0.0], [-9.567, 5.524, 0.0], [0.0, 0.0, 44.854]], "sites_fractional": [["Ga", 0.0028, 0.5006, 0.6259], ["Ga", 0.1675, 0.8318, 0.6245], ["Ga", 0.0017, 0.0026, 0.6248], ["Ga", 0.1664, 0.3345, 0.624], ["Ga", 0.3346, 0.6661, 0.6254], ["Ga", 0.3327, 0.168, 0.6217], ["Ga", 0.5012, 0.4981, 0.6263], ["Ga", 0.6668, 0.8337, 0.6265], ["Ga", 0.4995, 0.9987, 0.6245], ["Ga", 0.663, 0.3268, 0.6256], ["Ga", 0.8353, 0.6674, 0.6269], ["Ga", 0.8339, 0.1664, 0.6236], ["N", 0.1683, 0.6659, 0.6107], ["N", 0.3325, 0.9984, 0.6105], ["N", 0.1653, 0.1676, 0.6097], ["N", 0.3368, 0.5008, 0.6113], ["N", 0.4998, 0.8325, 0.611], ["N", 0.5026, 0.3354, 0.6101], ["N", 0.6687, 0.6667, 0.6124], ["N", 0.8331, 0.9979, 0.6109], ["N", 0.6658, 0.165, 0.6103], ["N", 0.8327, 0.4984, 0.6129], ["N", 0.9998, 0.8317, 0.6114], ["N", 0.9998, 0.3346, 0.6103], ["Ga", 0.1671, 0.6663, 0.5675], ["Ga", 0.3333, 0.9992, 0.5671], ["Ga", 0.1659, 0.1667, 0.5668], ["Ga", 0.3343, 0.5004, 0.5678], ["Ga", 0.5002, 0.8331, 0.5677], ["Ga", 0.5012, 0.3347, 0.5672], ["Ga", 0.6671, 0.6667, 0.5684], ["Ga", 0.833, 0.9993, 0.5676], ["Ga", 0.6665, 0.1667, 0.5673], ["Ga", 0.8333, 0.4999, 0.5685], ["Ga", 0.9996, 0.8328, 0.5678], ["Ga", 0.0001, 0.3338, 0.5673], ["N", 0.0, 0.5, 0.5534], ["N", 0.1667, 0.8333, 0.5534], ["N", 0.0, 0.0, 0.5534], ["N", 0.1667, 0.3333, 0.5534], ["N", 0.3333, 0.6667, 0.5534], ["N", 0.3333, 0.1667, 0.5534], ["N", 0.5, 0.5, 0.5534], ["N", 0.6667, 0.8333, 0.5534], ["N", 0.5, 0.0, 0.5534], ["N", 0.6667, 0.3333, 0.5534], ["N", 0.8333, 0.6667, 0.5534], ["N", 0.8333, 0.1667, 0.5534], ["Ga", 0.0, 0.5, 0.5097], ["Ga", 0.1667, 0.8333, 0.5097], ["Ga", 0.0, 0.0, 0.5097], ["Ga", 0.1667, 0.3333, 0.5097], ["Ga", 0.3333, 0.6667, 0.5097], ["Ga", 0.3333, 0.1667, 0.5097], ["Ga", 0.5, 0.5, 0.5097], ["Ga", 0.6667, 0.8333, 0.5097], ["Ga", 0.5, 0.0, 0.5097], ["Ga", 0.6667, 0.3333, 0.5097], ["Ga", 0.8333, 0.6667, 0.5097], ["Ga", 0.8333, 0.1667, 0.5097], ["N", 0.1667, 0.6667, 0.4955], ["N", 0.3333, 1.0, 0.4955], ["N", 0.1667, 0.1667, 0.4955], ["N", 0.3333, 0.5, 0.4955], ["N", 0.5, 0.8333, 0.4955], ["N", 0.5, 0.3333, 0.4955], ["N", 0.6667, 0.6667, 0.4955], ["N", 0.8333, 1.0, 0.4955], ["N", 0.6667, 0.1667, 0.4955], ["N", 0.8333, 0.5, 0.4955], ["N", 0.0, 0.8333, 0.4955], ["N", 1.0, 0.3333, 0.4955], ["Ga", 0.1667, 0.6667, 0.4518], ["Ga", 0.3333, 1.0, 0.4518], ["Ga", 0.1667, 0.1667, 0.4518], ["Ga", 0.3333, 0.5, 0.4518], ["Ga", 0.5, 0.8333, 0.4518], ["Ga", 0.5, 0.3333, 0.4518], ["Ga", 0.6667, 0.6667, 0.4518], ["Ga", 0.8333, 1.0, 0.4518], ["Ga", 0.6667, 0.1667, 0.4518], ["Ga", 0.8333, 0.5, 0.4518], ["Ga", 0.0, 0.8333, 0.4518], ["Ga", 1.0, 0.3333, 0.4518], ["N", 0.0, 0.5, 0.4376], ["N", 0.1667, 0.8333, 0.4376], ["N", 0.0, 0.0, 0.4376], ["N", 0.1667, 0.3333, 0.4376], ["N", 0.3333, 0.6667, 0.4376], ["N", 0.3333, 0.1667, 0.4376], ["N", 0.5, 0.5, 0.4376], ["N", 0.6667, 0.8333, 0.4376], ["N", 0.5, 0.0, 0.4376], ["N", 0.6667, 0.3333, 0.4376], ["N", 0.8333, 0.6667, 0.4376], ["N", 0.8333, 0.1667, 0.4376], ["Ga", 0.0, 0.5, 0.3939], ["Ga", 0.1667, 0.8333, 0.3939], ["Ga", 0.0, 0.0, 0.3939], ["Ga", 0.1667, 0.3333, 0.3939], ["Ga", 0.3333, 0.6667, 0.3939], ["Ga", 0.3333, 0.1667, 0.3939], ["Ga", 0.5, 0.5, 0.3939], ["Ga", 0.6667, 0.8333, 0.3939], ["Ga", 0.5, 0.0, 0.3939], ["Ga", 0.6667, 0.3333, 0.3939], ["Ga", 0.8333, 0.6667, 0.3939], ["Ga", 0.8333, 0.1667, 0.3939], ["N", 0.1667, 0.6667, 0.3797], ["N", 0.3333, 1.0, 0.3797], ["N", 0.1667, 0.1667, 0.3797], ["N", 0.3333, 0.5, 0.3797], ["N", 0.5, 0.8333, 0.3797], ["N", 0.5, 0.3333, 0.3797], ["N", 0.6667, 0.6667, 0.3797], ["N", 0.8333, 1.0, 0.3797], ["N", 0.6667, 0.1667, 0.3797], ["N", 0.8333, 0.5, 0.3797], ["N", 0.0, 0.8333, 0.3797], ["N", 1.0, 0.3333, 0.3797], ["H", 0.3333, 1.0, 0.3569], ["H", 0.1667, 0.1667, 0.3569], ["H", 0.3333, 0.5, 0.3569], ["H", 0.5, 0.8333, 0.3569], ["H", 0.6667, 0.6667, 0.3569], ["H", 0.6667, 0.1667, 0.3569], ["H", 0.8333, 0.5, 0.3569], ["H", 0.0, 0.8333, 0.3569], ["H", 1.0, 0.3333, 0.3569], ["Ga", 0.9993, 0.4996, 0.9995], ["Ga", 0.1641, 0.8315, 0.9996], ["Ga", 0.0004, 0.0001, 0.9995], ["Ga", 0.1643, 0.3318, 0.9994], ["Ga", 0.3318, 0.6662, 0.0008], ["Ga", 0.3314, 0.1659, 0.001], ["Ga", 0.501, 0.4992, 0.9999], ["Ga", 0.6651, 0.8337, 0.9995], ["Ga", 0.5003, 0.9994, 0.9996], ["Ga", 0.665, 0.3336, 0.9994], ["Ga", 0.8314, 0.6655, 0.0008], ["Ga", 0.8309, 0.1645, 0.0008], ["N", 0.165, 0.6655, 0.0146], ["N", 0.3325, 0.9979, 0.0137], ["N", 0.1653, 0.1665, 0.0147], ["N", 0.3327, 0.4982, 0.0136], ["N", 0.4989, 0.8335, 0.0145], ["N", 0.4991, 0.3331, 0.0146], ["N", 0.6655, 0.668, 0.0143], ["N", 0.8325, 0.9982, 0.014], ["N", 0.6654, 0.1677, 0.0142], ["N", 0.832, 0.4985, 0.014], ["N", 0.9982, 0.8323, 0.0144], ["N", 0.9978, 0.3321, 0.0142], ["Ga", 0.1664, 0.6666, 0.0578], ["Ga", 0.3333, 0.9995, 0.0575], ["Ga", 0.1664, 0.1667, 0.0578], ["Ga", 0.3333, 0.4995, 0.0575], ["Ga", 0.5002, 0.8336, 0.0578], ["Ga", 0.5002, 0.3335, 0.0579], ["Ga", 0.6665, 0.6671, 0.0578], ["Ga", 0.8334, 0.9995, 0.0576], ["Ga", 0.6665, 0.1671, 0.0577], ["Ga", 0.8334, 0.4996, 0.0576], ["Ga", 0.0, 0.8335, 0.0577], ["Ga", 0.0, 0.3334, 0.0576], ["N", 0.0, 0.5, 0.0722], ["N", 0.1667, 0.8333, 0.0722], ["N", 0.0, 0.0, 0.0722], ["N", 0.1667, 0.3333, 0.0722], ["N", 0.3333, 0.6667, 0.0722], ["N", 0.3333, 0.1667, 0.0722], ["N", 0.5, 0.5, 0.0722], ["N", 0.6667, 0.8333, 0.0722], ["N", 0.5, 0.0, 0.0722], ["N", 0.6667, 0.3333, 0.0722], ["N", 0.8333, 0.6667, 0.0722], ["N", 0.8333, 0.1667, 0.0722], ["Ga", 0.0, 0.5, 0.1158], ["Ga", 0.1667, 0.8333, 0.1158], ["Ga", 0.0, 0.0, 0.1158], ["Ga", 0.1667, 0.3333, 0.1158], ["Ga", 0.3333, 0.6667, 0.1158], ["Ga", 0.3333, 0.1667, 0.1158], ["Ga", 0.5, 0.5, 0.1158], ["Ga", 0.6667, 0.8333, 0.1158], ["Ga", 0.5, 0.0, 0.1158], ["Ga", 0.6667, 0.3333, 0.1158], ["Ga", 0.8333, 0.6667, 0.1158], ["Ga", 0.8333, 0.1667, 0.1158], ["N", 0.1667, 0.6667, 0.1301], ["N", 0.3333, 1.0, 0.1301], ["N", 0.1667, 0.1667, 0.1301], ["N", 0.3333, 0.5, 0.1301], ["N", 0.5, 0.8333, 0.1301], ["N", 0.5, 0.3333, 0.1301], ["N", 0.6667, 0.6667, 0.1301], ["N", 0.8333, 1.0, 0.1301], ["N", 0.6667, 0.1667, 0.1301], ["N", 0.8333, 0.5, 0.1301], ["N", 0.0, 0.8333, 0.1301], ["N", 1.0, 0.3333, 0.1301], ["Ga", 0.1667, 0.6667, 0.1737], ["Ga", 0.3333, 1.0, 0.1737], ["Ga", 0.1667, 0.1667, 0.1737], ["Ga", 0.3333, 0.5, 0.1737], ["Ga", 0.5, 0.8333, 0.1737], ["Ga", 0.5, 0.3333, 0.1737], ["Ga", 0.6667, 0.6667, 0.1737], ["Ga", 0.8333, 1.0, 0.1737], ["Ga", 0.6667, 0.1667, 0.1737], ["Ga", 0.8333, 0.5, 0.1737], ["Ga", 0.0, 0.8333, 0.1737], ["Ga", 1.0, 0.3333, 0.1737], ["N", 0.0, 0.5, 0.188], ["N", 0.1667, 0.8333, 0.188], ["N", 0.0, 0.0, 0.188], ["N", 0.1667, 0.3333, 0.188], ["N", 0.3333, 0.6667, 0.188], ["N", 0.3333, 0.1667, 0.188], ["N", 0.5, 0.5, 0.188], ["N", 0.6667, 0.8333, 0.188], ["N", 0.5, 0.0, 0.188], ["N", 0.6667, 0.3333, 0.188], ["N", 0.8333, 0.6667, 0.188], ["N", 0.8333, 0.1667, 0.188], ["Ga", 0.0, 0.5, 0.2316], ["Ga", 0.1667, 0.8333, 0.2316], ["Ga", 0.0, 0.0, 0.2316], ["Ga", 0.1667, 0.3333, 0.2316], ["Ga", 0.3333, 0.6667, 0.2316], ["Ga", 0.3333, 0.1667, 0.2316], ["Ga", 0.5, 0.5, 0.2316], ["Ga", 0.6667, 0.8333, 0.2316], ["Ga", 0.5, 0.0, 0.2316], ["Ga", 0.6667, 0.3333, 0.2316], ["Ga", 0.8333, 0.6667, 0.2316], ["Ga", 0.8333, 0.1667, 0.2316], ["N", 0.1667, 0.6667, 0.2459], ["N", 0.3333, 1.0, 0.2459], ["N", 0.1667, 0.1667, 0.2459], ["N", 0.3333, 0.5, 0.2459], ["N", 0.5, 0.8333, 0.2459], ["N", 0.5, 0.3333, 0.2459], ["N", 0.6667, 0.6667, 0.2459], ["N", 0.8333, 1.0, 0.2459], ["N", 0.6667, 0.1667, 0.2459], ["N", 0.8333, 0.5, 0.2459], ["N", 0.0, 0.8333, 0.2459], ["N", 1.0, 0.3333, 0.2459], ["H", 0.3333, 1.0, 0.2686], ["H", 0.1667, 0.1667, 0.2686], ["H", 0.3333, 0.5, 0.2686], ["H", 0.5, 0.8333, 0.2686], ["H", 0.6667, 0.6667, 0.2686], ["H", 0.6667, 0.1667, 0.2686], ["H", 0.8333, 0.5, 0.2686], ["H", 0.0, 0.8333, 0.2686], ["H", 1.0, 0.3333, 0.2686], ["O", 0.1466, 0.3159, 0.9585], ["O", 0.8316, 0.4145, 0.845], ["Lu", 0.4673, 0.3608, 0.8725], ["Hf", 0.0133, 0.8538, 0.6901], ["O", 0.3261, 0.6466, 0.8958], ["O", 0.8288, 0.1674, 0.7266], ["Lu", 0.4772, 0.0801, 0.8107], ["Lu", 0.6855, 0.4288, 0.8125], ["Lu", 0.9783, 0.9045, 0.8131], ["Lu", 0.204, 0.4541, 0.7523], ["Hf", 0.1862, 0.4653, 0.8727], ["O", 0.327, 0.4265, 0.8471], ["Lu", 0.1845, 0.2536, 0.8122], ["O", 0.6435, 0.6002, 0.7212], ["O", 0.647, 0.5789, 0.7833], ["O", 0.6491, 0.8404, 0.958], ["O", 0.6506, 0.3412, 0.9579], ["O", 0.8232, 0.1521, 0.8997], ["O", 0.1463, 0.8135, 0.9588], ["O", 0.1239, 0.7824, 0.9002], ["O", 0.1308, 0.5758, 0.8431], ["Lu", 0.1724, 0.6643, 0.9332], ["O", 0.6201, 0.0492, 0.8418], ["O", 0.5402, 0.7565, 0.843], ["Hf", 0.1769, 0.6658, 0.6923], ["Hf", 0.477, 0.8759, 0.7526], ["Lu", 0.6792, 0.931, 0.8137], ["O", 0.6181, 0.8396, 0.9016], ["O", 0.8427, 0.668, 0.6706], ["O", 0.8311, 0.4, 0.7827], ["O", 0.0765, 0.4976, 0.7224], ["O", 0.6382, 0.311, 0.6668], ["O", 0.3331, 0.1678, 0.9601], ["Lu", 0.7269, 0.7661, 0.7527], ["Lu", 0.9861, 0.8225, 0.9331], ["Lu", 0.1639, 0.9327, 0.7527], ["O", 0.3375, 0.1777, 0.6621], ["O", 0.1543, 0.8119, 0.6661], ["O", 0.5408, 0.0418, 0.9013], ["Lu", 0.6754, 0.0143, 0.6915], ["Lu", 0.9824, 0.3192, 0.9334], ["Hf", 0.4348, 0.1195, 0.6912], ["O", 0.2409, 0.029, 0.7104], ["O", 0.3325, 0.1638, 0.8977], ["O", 0.6183, 0.0479, 0.7811], ["O", 0.0334, 0.78, 0.842], ["O", 0.5357, 0.2534, 0.8413], ["O", 0.3703, 0.4774, 0.7237], ["Lu", 0.1918, 0.9677, 0.8723], ["Lu", 0.693, 0.7235, 0.873], ["O", 0.6476, 0.8335, 0.6671], ["O", 0.3387, 0.7274, 0.7247], ["Lu", 0.9667, 0.6063, 0.8728], ["O", 0.0248, 0.5061, 0.6669], ["O", 0.5009, 0.0099, 0.6659], ["O", 0.0383, 0.4849, 0.8993], ["O", 0.1612, 0.3352, 0.6646], ["Lu", 0.9836, 0.4014, 0.8126], ["Lu", 0.1773, 0.1681, 0.9328], ["O", 0.6255, 0.3432, 0.9012], ["Lu", 0.6944, 0.2376, 0.7501], ["O", 0.834, 0.9353, 0.7841], ["O", 0.8203, 0.1531, 0.9592], ["O", 0.6226, 0.5451, 0.8429], ["Lu", 0.485, 0.583, 0.8138], ["Lu", 0.9688, 0.5726, 0.752], ["Lu", 0.6916, 0.2236, 0.8721], ["O", 0.4923, 0.3028, 0.7138], ["O", 0.3261, 0.9074, 0.7775], ["O", 0.038, 0.9913, 0.9003], ["Lu", 0.4837, 0.1629, 0.9324], ["Lu", 0.9662, 0.1039, 0.7513], ["O", 0.8318, 0.1655, 0.6642], ["O", 0.5288, 0.762, 0.782], ["O", 0.331, 0.665, 0.6669], ["O", 0.5251, 0.5163, 0.9585], ["Lu", 0.287, 0.2984, 0.6931], ["O", 0.5308, 0.0525, 0.7242], ["O", 0.0144, 0.9991, 0.9587], ["O", 0.0124, 0.9947, 0.6653], ["O", 0.1281, 0.2931, 0.8996], ["O", 0.1241, 0.0775, 0.8416], ["O", 0.3323, 0.6679, 0.9596], ["O", 0.5415, 0.2692, 0.7793], ["O", 0.8298, 0.9143, 0.8458], ["Lu", 0.4833, 0.6598, 0.9328], ["O", 0.3435, 0.4165, 0.784], ["O", 0.1276, 0.5696, 0.7825], ["O", 0.3293, 0.9148, 0.8425], ["O", 0.6232, 0.853, 0.7269], ["O", 0.0781, 0.7451, 0.7209], ["Hf", 0.6824, 0.4823, 0.6915], ["O", 0.0407, 0.2874, 0.8433], ["Lu", 0.4991, 0.4208, 0.7528], ["Lu", 0.1769, 0.7495, 0.8119], ["Hf", 0.6754, 0.508, 0.9324], ["O", 0.0448, 0.2814, 0.7823], ["O", 0.1162, 0.259, 0.723], ["Lu", 0.4628, 0.8588, 0.8717], ["O", 0.1265, 0.0708, 0.7804], ["O", 0.8252, 0.6543, 0.8999], ["O", 0.8223, 0.6567, 0.9592], ["O", 0.0195, 0.7615, 0.7821], ["O", 0.5461, 0.5438, 0.9022], ["O", 0.5232, 0.0164, 0.9581], ["O", 0.9413, 0.8979, 0.7293], ["Hf", 0.6715, 0.0059, 0.9321], ["Lu", 0.9901, 0.3153, 0.692], ["O", 0.5082, 0.4962, 0.6682], ["Lu", 0.9688, 0.1045, 0.8727], ["Lu", 0.4949, 0.6636, 0.6954], ["O", 0.0079, 0.4962, 0.9583], ["O", 0.7814, 0.4403, 0.7242]]}, "structure_after_r2scan": {"lattice_angstrom": [[9.567, 5.524, 0.0], [-9.567, 5.524, 0.0], [0.0, 0.0, 44.854]], "sites_fractional": [["Ga", 0.0018, 0.5004, 0.626], ["Ga", 0.1667, 0.8318, 0.6247], ["Ga", 0.0008, 0.0024, 0.6249], ["Ga", 0.1657, 0.3343, 0.6242], ["Ga", 0.3336, 0.666, 0.6256], ["Ga", 0.332, 0.1679, 0.6219], ["Ga", 0.5006, 0.498, 0.6265], ["Ga", 0.6658, 0.8336, 0.6267], ["Ga", 0.4987, 0.9989, 0.6247], ["Ga", 0.6624, 0.3271, 0.6256], ["Ga", 0.8349, 0.6675, 0.6269], ["Ga", 0.8327, 0.1661, 0.6238], ["N", 0.1675, 0.666, 0.6109], ["N", 0.3317, 0.9983, 0.6107], ["N", 0.1646, 0.1676, 0.6099], ["N", 0.336, 0.5009, 0.6115], ["N", 0.4991, 0.8327, 0.6112], ["N", 0.5018, 0.3353, 0.6102], ["N", 0.6682, 0.6669, 0.6126], ["N", 0.8323, 0.998, 0.6111], ["N", 0.665, 0.165, 0.6104], ["N", 0.8322, 0.4988, 0.6129], ["N", 0.9993, 0.8319, 0.6115], ["N", 0.9991, 0.3344, 0.6105], ["Ga", 0.167, 0.6664, 0.5677], ["Ga", 0.3332, 0.9992, 0.5673], ["Ga", 0.1658, 0.1668, 0.567], ["Ga", 0.3342, 0.5004, 0.5679], ["Ga", 0.5, 0.8332, 0.5678], ["Ga", 0.501, 0.3347, 0.5673], ["Ga", 0.6671, 0.6669, 0.5685], ["Ga", 0.8329, 0.9993, 0.5677], ["Ga", 0.6663, 0.1667, 0.5673], ["Ga", 0.8332, 0.5, 0.5685], ["Ga", 0.9996, 0.8328, 0.5679], ["Ga", 0.9999, 0.3338, 0.5674], ["N", 0.0, 0.5, 0.5534], ["N", 0.1667, 0.8333, 0.5534], ["N", 0.0, 0.0, 0.5534], ["N", 0.1667, 0.3333, 0.5534], ["N", 0.3333, 0.6667, 0.5534], ["N", 0.3333, 0.1667, 0.5534], ["N", 0.5, 0.5, 0.5534], ["N", 0.6667, 0.8333, 0.5534], ["N", 0.5, 0.0, 0.5534], ["N", 0.6667, 0.3333, 0.5534], ["N", 0.8333, 0.6667, 0.5534], ["N", 0.8333, 0.1667, 0.5534], ["Ga", 0.0, 0.5, 0.5097], ["Ga", 0.1667, 0.8333, 0.5097], ["Ga", 0.0, 0.0, 0.5097], ["Ga", 0.1667, 0.3333, 0.5097], ["Ga", 0.3333, 0.6667, 0.5097], ["Ga", 0.3333, 0.1667, 0.5097], ["Ga", 0.5, 0.5, 0.5097], ["Ga", 0.6667, 0.8333, 0.5097], ["Ga", 0.5, 0.0, 0.5097], ["Ga", 0.6667, 0.3333, 0.5097], ["Ga", 0.8333, 0.6667, 0.5097], ["Ga", 0.8333, 0.1667, 0.5097], ["N", 0.1667, 0.6667, 0.4955], ["N", 0.3333, 1.0, 0.4955], ["N", 0.1667, 0.1667, 0.4955], ["N", 0.3333, 0.5, 0.4955], ["N", 0.5, 0.8333, 0.4955], ["N", 0.5, 0.3333, 0.4955], ["N", 0.6667, 0.6667, 0.4955], ["N", 0.8333, 1.0, 0.4955], ["N", 0.6667, 0.1667, 0.4955], ["N", 0.8333, 0.5, 0.4955], ["N", 0.0, 0.8333, 0.4955], ["N", 1.0, 0.3333, 0.4955], ["Ga", 0.1667, 0.6667, 0.4518], ["Ga", 0.3333, 1.0, 0.4518], ["Ga", 0.1667, 0.1667, 0.4518], ["Ga", 0.3333, 0.5, 0.4518], ["Ga", 0.5, 0.8333, 0.4518], ["Ga", 0.5, 0.3333, 0.4518], ["Ga", 0.6667, 0.6667, 0.4518], ["Ga", 0.8333, 1.0, 0.4518], ["Ga", 0.6667, 0.1667, 0.4518], ["Ga", 0.8333, 0.5, 0.4518], ["Ga", 0.0, 0.8333, 0.4518], ["Ga", 1.0, 0.3333, 0.4518], ["N", 0.0, 0.5, 0.4376], ["N", 0.1667, 0.8333, 0.4376], ["N", 0.0, 0.0, 0.4376], ["N", 0.1667, 0.3333, 0.4376], ["N", 0.3333, 0.6667, 0.4376], ["N", 0.3333, 0.1667, 0.4376], ["N", 0.5, 0.5, 0.4376], ["N", 0.6667, 0.8333, 0.4376], ["N", 0.5, 0.0, 0.4376], ["N", 0.6667, 0.3333, 0.4376], ["N", 0.8333, 0.6667, 0.4376], ["N", 0.8333, 0.1667, 0.4376], ["Ga", 0.0, 0.5, 0.3939], ["Ga", 0.1667, 0.8333, 0.3939], ["Ga", 0.0, 0.0, 0.3939], ["Ga", 0.1667, 0.3333, 0.3939], ["Ga", 0.3333, 0.6667, 0.3939], ["Ga", 0.3333, 0.1667, 0.3939], ["Ga", 0.5, 0.5, 0.3939], ["Ga", 0.6667, 0.8333, 0.3939], ["Ga", 0.5, 0.0, 0.3939], ["Ga", 0.6667, 0.3333, 0.3939], ["Ga", 0.8333, 0.6667, 0.3939], ["Ga", 0.8333, 0.1667, 0.3939], ["N", 0.1667, 0.6667, 0.3797], ["N", 0.3333, 1.0, 0.3797], ["N", 0.1667, 0.1667, 0.3797], ["N", 0.3333, 0.5, 0.3797], ["N", 0.5, 0.8333, 0.3797], ["N", 0.5, 0.3333, 0.3797], ["N", 0.6667, 0.6667, 0.3797], ["N", 0.8333, 1.0, 0.3797], ["N", 0.6667, 0.1667, 0.3797], ["N", 0.8333, 0.5, 0.3797], ["N", 0.0, 0.8333, 0.3797], ["N", 1.0, 0.3333, 0.3797], ["H", 0.3333, 1.0, 0.3569], ["H", 0.1667, 0.1667, 0.3569], ["H", 0.3333, 0.5, 0.3569], ["H", 0.5, 0.8333, 0.3569], ["H", 0.6667, 0.6667, 0.3569], ["H", 0.6667, 0.1667, 0.3569], ["H", 0.8333, 0.5, 0.3569], ["H", 0.0, 0.8333, 0.3569], ["H", 1.0, 0.3333, 0.3569], ["Ga", 0.001, 0.5007, 0.9998], ["Ga", 0.1658, 0.8324, 0.0001], ["Ga", 0.0021, 0.0012, 1.0], ["Ga", 0.1657, 0.3324, 0.0], ["Ga", 0.3336, 0.6674, 0.0012], ["Ga", 0.3335, 0.1671, 0.0014], ["Ga", 0.5025, 0.5007, 0.0002], ["Ga", 0.6669, 0.8353, 0.9999], ["Ga", 0.5021, 0.0008, 1.0], ["Ga", 0.6667, 0.3353, 0.0], ["Ga", 0.8332, 0.667, 0.0012], ["Ga", 0.8325, 0.166, 0.0011], ["N", 0.1668, 0.6664, 0.0148], ["N", 0.3343, 0.999, 0.0139], ["N", 0.1672, 0.1673, 0.0149], ["N", 0.3344, 0.4993, 0.0138], ["N", 0.5007, 0.8348, 0.0147], ["N", 0.5008, 0.3348, 0.0148], ["N", 0.6673, 0.6694, 0.0145], ["N", 0.8343, 1.0, 0.0142], ["N", 0.667, 0.1691, 0.0144], ["N", 0.8341, 0.5002, 0.0142], ["N", 0.9999, 0.8334, 0.0146], ["N", 0.9993, 0.3332, 0.0144], ["Ga", 0.1665, 0.6666, 0.0579], ["Ga", 0.3335, 0.9995, 0.0576], ["Ga", 0.1666, 0.1668, 0.058], ["Ga", 0.3334, 0.4996, 0.0576], ["Ga", 0.5003, 0.8338, 0.0579], ["Ga", 0.5003, 0.3338, 0.058], ["Ga", 0.6667, 0.6673, 0.0579], ["Ga", 0.8336, 0.9997, 0.0577], ["Ga", 0.6666, 0.1672, 0.0578], ["Ga", 0.8336, 0.4998, 0.0577], ["Ga", 0.0001, 0.8336, 0.0579], ["Ga", 0.0001, 0.3335, 0.0578], ["N", 0.0, 0.5, 0.0722], ["N", 0.1667, 0.8333, 0.0722], ["N", 0.0, 0.0, 0.0722], ["N", 0.1667, 0.3333, 0.0722], ["N", 0.3333, 0.6667, 0.0722], ["N", 0.3333, 0.1667, 0.0722], ["N", 0.5, 0.5, 0.0722], ["N", 0.6667, 0.8333, 0.0722], ["N", 0.5, 0.0, 0.0722], ["N", 0.6667, 0.3333, 0.0722], ["N", 0.8333, 0.6667, 0.0722], ["N", 0.8333, 0.1667, 0.0722], ["Ga", 0.0, 0.5, 0.1158], ["Ga", 0.1667, 0.8333, 0.1158], ["Ga", 0.0, 0.0, 0.1158], ["Ga", 0.1667, 0.3333, 0.1158], ["Ga", 0.3333, 0.6667, 0.1158], ["Ga", 0.3333, 0.1667, 0.1158], ["Ga", 0.5, 0.5, 0.1158], ["Ga", 0.6667, 0.8333, 0.1158], ["Ga", 0.5, 0.0, 0.1158], ["Ga", 0.6667, 0.3333, 0.1158], ["Ga", 0.8333, 0.6667, 0.1158], ["Ga", 0.8333, 0.1667, 0.1158], ["N", 0.1667, 0.6667, 0.1301], ["N", 0.3333, 1.0, 0.1301], ["N", 0.1667, 0.1667, 0.1301], ["N", 0.3333, 0.5, 0.1301], ["N", 0.5, 0.8333, 0.1301], ["N", 0.5, 0.3333, 0.1301], ["N", 0.6667, 0.6667, 0.1301], ["N", 0.8333, 1.0, 0.1301], ["N", 0.6667, 0.1667, 0.1301], ["N", 0.8333, 0.5, 0.1301], ["N", 0.0, 0.8333, 0.1301], ["N", 1.0, 0.3333, 0.1301], ["Ga", 0.1667, 0.6667, 0.1737], ["Ga", 0.3333, 1.0, 0.1737], ["Ga", 0.1667, 0.1667, 0.1737], ["Ga", 0.3333, 0.5, 0.1737], ["Ga", 0.5, 0.8333, 0.1737], ["Ga", 0.5, 0.3333, 0.1737], ["Ga", 0.6667, 0.6667, 0.1737], ["Ga", 0.8333, 1.0, 0.1737], ["Ga", 0.6667, 0.1667, 0.1737], ["Ga", 0.8333, 0.5, 0.1737], ["Ga", 0.0, 0.8333, 0.1737], ["Ga", 1.0, 0.3333, 0.1737], ["N", 0.0, 0.5, 0.188], ["N", 0.1667, 0.8333, 0.188], ["N", 0.0, 0.0, 0.188], ["N", 0.1667, 0.3333, 0.188], ["N", 0.3333, 0.6667, 0.188], ["N", 0.3333, 0.1667, 0.188], ["N", 0.5, 0.5, 0.188], ["N", 0.6667, 0.8333, 0.188], ["N", 0.5, 0.0, 0.188], ["N", 0.6667, 0.3333, 0.188], ["N", 0.8333, 0.6667, 0.188], ["N", 0.8333, 0.1667, 0.188], ["Ga", 0.0, 0.5, 0.2316], ["Ga", 0.1667, 0.8333, 0.2316], ["Ga", 0.0, 0.0, 0.2316], ["Ga", 0.1667, 0.3333, 0.2316], ["Ga", 0.3333, 0.6667, 0.2316], ["Ga", 0.3333, 0.1667, 0.2316], ["Ga", 0.5, 0.5, 0.2316], ["Ga", 0.6667, 0.8333, 0.2316], ["Ga", 0.5, 0.0, 0.2316], ["Ga", 0.6667, 0.3333, 0.2316], ["Ga", 0.8333, 0.6667, 0.2316], ["Ga", 0.8333, 0.1667, 0.2316], ["N", 0.1667, 0.6667, 0.2459], ["N", 0.3333, 1.0, 0.2459], ["N", 0.1667, 0.1667, 0.2459], ["N", 0.3333, 0.5, 0.2459], ["N", 0.5, 0.8333, 0.2459], ["N", 0.5, 0.3333, 0.2459], ["N", 0.6667, 0.6667, 0.2459], ["N", 0.8333, 1.0, 0.2459], ["N", 0.6667, 0.1667, 0.2459], ["N", 0.8333, 0.5, 0.2459], ["N", 0.0, 0.8333, 0.2459], ["N", 1.0, 0.3333, 0.2459], ["H", 0.3333, 1.0, 0.2686], ["H", 0.1667, 0.1667, 0.2686], ["H", 0.3333, 0.5, 0.2686], ["H", 0.5, 0.8333, 0.2686], ["H", 0.6667, 0.6667, 0.2686], ["H", 0.6667, 0.1667, 0.2686], ["H", 0.8333, 0.5, 0.2686], ["H", 0.0, 0.8333, 0.2686], ["H", 1.0, 0.3333, 0.2686], ["O", 0.1482, 0.3149, 0.9593], ["O", 0.8365, 0.4189, 0.8456], ["Lu", 0.4725, 0.3641, 0.873], ["Hf", 0.0123, 0.8545, 0.6904], ["O", 0.3302, 0.6497, 0.8966], ["O", 0.8287, 0.1678, 0.727], ["Lu", 0.4812, 0.0822, 0.8111], ["Lu", 0.6883, 0.4302, 0.8128], ["Lu", 0.982, 0.9092, 0.8136], ["Lu", 0.2056, 0.4576, 0.7524], ["Hf", 0.1907, 0.469, 0.8732], ["O", 0.3314, 0.4287, 0.8477], ["Lu", 0.1869, 0.2575, 0.8125], ["O", 0.6437, 0.602, 0.7213], ["O", 0.6516, 0.5817, 0.7835], ["O", 0.652, 0.8443, 0.9586], ["O", 0.6531, 0.3451, 0.9587], ["O", 0.8277, 0.1559, 0.9], ["O", 0.1489, 0.813, 0.9595], ["O", 0.1305, 0.7867, 0.9006], ["O", 0.1376, 0.5812, 0.8435], ["Lu", 0.1761, 0.665, 0.9336], ["O", 0.6241, 0.0521, 0.8423], ["O", 0.543, 0.7576, 0.8438], ["Hf", 0.175, 0.6656, 0.6924], ["Hf", 0.4764, 0.8754, 0.753], ["Lu", 0.6793, 0.9308, 0.814], ["O", 0.6237, 0.8437, 0.902], ["O", 0.8426, 0.6679, 0.6707], ["O", 0.8328, 0.3996, 0.7833], ["O", 0.0739, 0.4976, 0.7228], ["O", 0.639, 0.3139, 0.6668], ["O", 0.3365, 0.169, 0.9605], ["Lu", 0.7308, 0.7684, 0.7527], ["Lu", 0.9909, 0.8241, 0.9336], ["Lu", 0.1639, 0.9348, 0.753], ["O", 0.337, 0.1771, 0.6622], ["O", 0.1539, 0.8129, 0.6664], ["O", 0.5448, 0.0453, 0.9017], ["Lu", 0.6736, 0.0146, 0.6918], ["Lu", 0.9871, 0.3209, 0.9338], ["Hf", 0.434, 0.1203, 0.6914], ["O", 0.2401, 0.0317, 0.7108], ["O", 0.3374, 0.1675, 0.8982], ["O", 0.6201, 0.0487, 0.7814], ["O", 0.0367, 0.7845, 0.8426], ["O", 0.5401, 0.2562, 0.8419], ["O", 0.3711, 0.4779, 0.7241], ["Lu", 0.1966, 0.9721, 0.8729], ["Lu", 0.6983, 0.7271, 0.8736], ["O", 0.6463, 0.8343, 0.6673], ["O", 0.3372, 0.7252, 0.7255], ["Lu", 0.9717, 0.6108, 0.8733], ["O", 0.0237, 0.5063, 0.6671], ["O", 0.5, 0.0113, 0.666], ["O", 0.0419, 0.4876, 0.8996], ["O", 0.1604, 0.3344, 0.6649], ["Lu", 0.9889, 0.4071, 0.8131], ["Lu", 0.1803, 0.169, 0.9334], ["O", 0.6315, 0.3471, 0.9016], ["Lu", 0.6948, 0.2382, 0.7504], ["O", 0.8357, 0.937, 0.7846], ["O", 0.8236, 0.1562, 0.9596], ["O", 0.6286, 0.5489, 0.8434], ["Lu", 0.4897, 0.5849, 0.8142], ["Lu", 0.9685, 0.5748, 0.7524], ["Lu", 0.697, 0.2268, 0.8726], ["O", 0.4922, 0.3034, 0.714], ["O", 0.3273, 0.9105, 0.7781], ["O", 0.0417, 0.9942, 0.9008], ["Lu", 0.489, 0.1675, 0.9329], ["Lu", 0.9668, 0.1068, 0.7517], ["O", 0.8298, 0.1665, 0.6644], ["O", 0.5262, 0.7627, 0.7829], ["O", 0.3291, 0.6648, 0.6672], ["O", 0.5285, 0.5201, 0.959], ["Lu", 0.2871, 0.2987, 0.6935], ["O", 0.5297, 0.0522, 0.7245], ["O", 0.0178, 0.9996, 0.9593], ["O", 0.0094, 0.9932, 0.6654], ["O", 0.1341, 0.2972, 0.9001], ["O", 0.1292, 0.082, 0.8421], ["O", 0.3357, 0.6691, 0.9601], ["O", 0.5434, 0.2711, 0.7799], ["O", 0.8335, 0.9187, 0.8464], ["Lu", 0.4883, 0.6643, 0.9332], ["O", 0.3462, 0.4195, 0.7843], ["O", 0.13, 0.5745, 0.7828], ["O", 0.3332, 0.9182, 0.8431], ["O", 0.623, 0.8529, 0.7275], ["O", 0.0783, 0.7469, 0.7213], ["Hf", 0.6819, 0.4835, 0.6916], ["O", 0.045, 0.292, 0.8439], ["Lu", 0.5023, 0.4235, 0.753], ["Lu", 0.1786, 0.7536, 0.8123], ["Hf", 0.6789, 0.5114, 0.9331], ["O", 0.0468, 0.2847, 0.7828], ["O", 0.117, 0.2605, 0.7234], ["Lu", 0.4664, 0.8614, 0.8724], ["O", 0.1283, 0.074, 0.7809], ["O", 0.83, 0.6582, 0.9004], ["O", 0.8261, 0.6595, 0.9597], ["O", 0.0191, 0.7636, 0.7826], ["O", 0.5499, 0.547, 0.9026], ["O", 0.5268, 0.0199, 0.9586], ["O", 0.9426, 0.8995, 0.7299], ["Hf", 0.6752, 0.0094, 0.9327], ["Lu", 0.9898, 0.3154, 0.6922], ["O", 0.5078, 0.4974, 0.6685], ["Lu", 0.9735, 0.1087, 0.8732], ["Lu", 0.4937, 0.6645, 0.6959], ["O", 0.0122, 0.4971, 0.9588], ["O", 0.7781, 0.4424, 0.7252]]}, "definitions": "The barrier for holes is the channel's valence edge less the insulator's, and that for electrons is the insulator's conduction edge less the channel's. By our own rule, the glass's valence edge passes over one filled level for every 20 anions, which in oxides usually puts it 0.2 to 0.7 eV under the highest, and with nitrogen can put it further. Its conduction edge passes over up to as many empty levels that are spread over fewer than ten atoms.", "notes_on_the_results": {"known_limit": "Against 12 measured cases on GaN and SiC, ten of this method's conduction edges were within about 0.8 eV, as often high as low. MgO's was about 3 eV too low, and that of an oxide of Al and Ti 1.5 eV too high. So a change in the barrier for electrons between insulators was no better than predicting none. "}, "run_times": ["r²SCAN and HSE06 on the channel's crystal (4 atoms): 11 s on 16 vCPUs (Intel Xeon).", "melt, quench and vibrations of the glass with PET-MAD, 6 runs (104 atoms): 2,492 to 2,646 s each on 4 vCPUs (AMD EPYC).", "r²SCAN relaxation of the glass in the DFT code, 6 runs (104 atoms): 141 to 782 s each on 16 vCPUs (AMD EPYC, Intel Xeon).", "levels of the glass in the DFT code, once with HSE06 and twice with dielectric-dependent PBE0, 6 runs (104 atoms): 577 to 1,160 s each on 16 vCPUs (AMD EPYC, Intel Xeon).", "melt and quench of the insulator on the channel with PET-MAD, 10 runs (281 atoms): 1,081 to 1,818 s each on 16 vCPUs (AMD EPYC).", "r²SCAN relaxation of the stack in the DFT code, 10 runs (371 atoms): 365 to 853 s each on 16 vCPUs (AMD EPYC, Intel Xeon)."]}